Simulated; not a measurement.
{"formula": "Ba2LaTaO6", "space_group": "C2/m", "property": "point defect", "of": {"defect": "N on O's site", "site": ["O", "8j", 0.0394, 0.269, 0.3145]}, "method": {"name": "DD-RSH-CAM supercell at one k-point, with the atoms held where r²SCAN left them after a search in PBEsol, and corrected for its size", "program": "VASP 6.6.1, with our DFT code for the band gap and the permittivities, and pydefect 0.10.1 for the correction", "known_error": "Four deep acceptors' levels were 0.4 to 1.2 eV deeper than measured."}, "notes": ["The remaining notes are on the crystal's structure and ground state.", "In a wide-gap oxide of Ti, V, Nb, Ta, Mo or W, the gap in r²SCAN is typically 0 to 15% below the measured edge of absorption, by our tests."], "caution": "Some of these results are doubtful; see the notes after them.", "values": {"host_band_gap_eV": 6.31, "stable_charges": null, "transition_levels": [{"charges": "+3/+2", "above_valence_band_eV": 2.15, "below_conduction_band_eV": 4.16}, {"charges": "+2/0", "above_valence_band_eV": null, "below_conduction_band_eV": null}, {"charges": "0/-1", "above_valence_band_eV": 2.96, "below_conduction_band_eV": 3.35}]}, "structure": {"cell": {"a": 10.533, "b": 6.094, "c": 6.169, "beta": 125.14}, "sites": [["Ba", "4i", 0.2479, 0, 0.7412], ["La", "2a", 0, 0, 0], ["Ta", "2d", 0, 0.5, 0.5], ["O", "4i", 0.2738, 0, 0.2023], ["O", "8j", 0.0394, 0.269, 0.3145]], "relaxed_in": "r²SCAN", "starting_structure": "a calculated one from the Materials Project"}, "ground_state": {"method": "r²SCAN", "program": "our DFT code", "energy_above_hull_meV_per_atom": 0, "magnetic_order": "none"}, "notes_on_the_results": {"notes": ["Charges from +3 to −1 were calculated, in a supercell of 60 atoms whose images lie 10.5 Å apart. There, at one mean-value k-point, away from Γ, VASP relaxed 16 defect structures with PBEsol, and then, with r²SCAN, the best at each charge that the defect held. A relaxation stops, often at its first step in the second functional, once it is predicted to gain under 4 meV more in the first or 8 meV in the second, and that gain is counted. One that runs out of steps may have up to 50 meV left. The size correction (after Kumagai and Oba) uses a static permittivity of 30 to 48 by axis. Of two sites it is on the one that is lowest at a charge of −1, by 0.05 eV in PBEsol. Its other charges were started only there, and on another site its levels may differ.", "VASP then ran DD-RSH-CAM on five of the defect's structures and on the perfect cell, with the atoms held. Those are the states that were stable in r²SCAN or might become so, and the hybrid hasn't tested any other charge. The valence-band top is the perfect cell's highest level, moved by r²SCAN's step from its k-point to the true top, and the gap of 6.3 eV is DD-RSH-CAM's by our DFT code. These values leave out spin–orbit coupling, which hardly changes the ground state's gap. DD-RSH-CAM's share of exact exchange falls from 100% at short range to 23% at long range, which is the inverse of the crystal's electronic permittivity, and is half way between at 0.3 Å. Where a band edge is made of d levels whose shell isn't full, DD-RSH-CAM's gap can be far too wide: by 1 to 3 eV in the monoxides from MnO to NiO (Liu et al., 2020, J. Phys.: Condens. Matter 32, 015502). In our tests it is 0.7 eV too wide in TiO₂, whose shell is empty, and in LiCoO₂, whose cobalt has no moment, it is 6.5 eV where HSE06 gives 4.2.", "At a charge of +1 it was run only without spin, between two states that have spin. So a lower state there may have been missed, and the level that skips it isn't settled.", "As the Fermi level rises through the gap, the defect's charge seems to go from +3 to +2, then 0, then −1. (+3/+2) lies 2.15 eV above the valence-band top and 4.16 eV below the conduction-band bottom. (+2/0) isn't settled, and came out 2.94 eV above the valence-band top and 3.37 eV below the conduction-band bottom. It takes more than one electron at once, but there the charge +1 lies 0.01 eV higher, so near that a negative U isn't shown. (0/−1) lies 2.96 eV above the valence-band top and 3.35 eV below the conduction-band bottom.", "Counting from the valence-band top, the study from r²SCAN's energies, in HSE06's gap of 5.1 eV, has (+3/+2) at 1.24 eV; (+2/+1) at 1.91 eV; (+1/−1) at 2.05 eV. That puts (+3/+2) 3.86 eV, (+2/+1) 3.19 eV and (+1/−1) 3.05 eV below HSE06's conduction-band bottom.", "At a charge of −1, it has 1 Ta at 1.91 Å, 1 La at 2.39 Å and 2 Ba at 2.84 Å, where O had 1 Ta at 2.00 Å, 1 La at 2.39 Å and 2 Ba at 2.79 to 2.83 Å. At a charge of 0, with one unpaired electron and 72% of the atoms' spin on one N, it has 1 Ta at 2.06 Å, 1 La at 2.47 Å and 2 Ba at 2.84 Å, where O had 1 Ta at 2.00 Å, 1 La at 2.39 Å and 2 Ba at 2.79 to 2.83 Å. At a charge of +2, with one unpaired electron and 67% of the atoms' spin on one N, it has 1 O at 1.38 Å, 1 Ta at 2.13 Å and 1 Ba at 2.73 Å, where O had 1 Ta at 2.00 Å, 1 La at 2.39 Å and 2 Ba at 2.79 to 2.83 Å (of which 1 Ba is now 3.63 Å away and 1 La is now 2.70 Å away), and lies 0.8 Å off the site, and one O atom has moved 0.8 Å towards the defect's site. At a charge of +3, it has 2 O at 1.47 Å and 1 Ta at 2.07 Å, where O had 1 Ta at 2.00 Å, 1 La at 2.39 Å and 2 Ba at 2.79 to 2.83 Å (of which 2 Ba are now 3.33 to 4.11 Å away and 1 La is now 2.80 Å away), and lies 1.1 Å off the site, and 2 O atoms have moved 0.7 to 0.8 Å towards the defect's site.", "At a charge of +3, DD-RSH-CAM leaves a force of 1.1 eV/Å, net of any in the perfect cell, on an atom, so that state might gain up to some tenths of an eV by relaxing.", "No charge more positive than +3 was calculated, though it may reach one, so a level may be missing. Only the nearest neighbours are listed, so longer bonds may be left out."]}, "run_times": {"this_property": ["Our DFT code, r²SCAN DFPT permittivity and Born charges with their ground state (10 atoms, 60 k-points, further k-points of its own for the field's response): 12 s on 16 vCPUs (AMD EPYC).", "Our DFT code, RPA@r²SCAN dielectric matrix at one q-point with its ground state (10 atoms, 4 k-points, 675 empty bands, 150 eV screening cutoff): 12 s on 16 vCPUs (Intel Xeon).", "Our DFT code, DD-RSH-CAM single point (10 atoms, 3×3×3 k-mesh): 24 s on 16 vCPUs (Intel Xeon).", "Our DFT code, DD-RSH-CAM's screened stand-in single point with band energies (10 atoms, 3×3×3 k-mesh, bands at 8 k-points): 77 s on 16 vCPUs (Intel Xeon).", "Our DFT code, r²SCAN single point (10 atoms, 60 k-points): 7 s on 4 vCPUs (AMD EPYC).", "Our DFT code, HSE06 single point with band energies (10 atoms, 3×3×3 k-mesh, bands at 8 k-points): 31 s on 16 vCPUs (AMD EPYC).", "Our DFT code, r²SCAN single point with band energies (10 atoms, 5×5×5 k-mesh, bands at 4 k-points): 15 s on 4 vCPUs (Intel Xeon).", "Our DFT code, r²SCAN DFPT Γ-point phonons, permittivity and Born charges with their ground state (10 atoms, 60 k-points, further k-points of its own for the field's response): 18 s on 16 vCPUs (AMD EPYC).", "pydefect, finite-size charge corrections, 21 runs: 2 to 3 s each on 4 vCPUs, summing to 48 s.", "Its runs, timed or not, include those on the perfect crystal, and the semilocal search for the defect's structures."]}}